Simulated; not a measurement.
{"formula": "Ca2Ag4In3", "space_group": "P-3m1", "property": "Bader charges", "method": {"name": "r²SCAN, with Bader's analysis of the density", "program": "our DFT code", "known_error": "In our tests on over 100 crystals, our DFT code's and VASP's mean charges of an element differed by 0.01 e in the median, and by about 0.3 e at most, in perchlorates, where our DFT code's match a calculation with all the electrons."}, "notes": ["Sites are numbered by element in the order of the structure's list, and are given only where an element's atoms differ by 0.05 e or more.", "A Bader charge is not an oxidation state: in a salt it's usually smaller, and in an alloy it also counts how the atoms share the space.", "Our own script averages the atoms' charges, and gives any maximum of the density on a bond between two like atoms of a non-metal or metalloid to those atoms.", "Electrons between the atoms, as in an electride, count as an atom's unless the density has a maximum there."], "values": {"mean_charges_e": {"Ca": 1.36, "Ag": -0.6, "In": -0.11}, "charges_of_unlike_sites_e": {"Ag1": -0.56, "Ag2": -0.63, "In1": -0.03, "In2": -0.15}, "mean_basin_volumes_Å3": {"Ca": 13.6, "Ag": 24.0, "In": 25.1}}, "structure": {"cell": {"a": 4.943, "c": 9.38}, "sites": [["Ca", "2d", "1/3", "2/3", 0.222], ["Ag", "2c", 0, 0, 0.3505], ["Ag", "2d", "1/3", "2/3", 0.9064], ["In", "1a", 0, 0, 0], ["In", "2d", "1/3", "2/3", 0.5869]], "relaxed_in": "r²SCAN", "starting_structure": "a calculated one from the Alexandria database"}, "ground_state": {"method": "r²SCAN", "program": "our DFT code", "energy_above_hull_meV_per_atom": 72, "magnetic_order": "none"}, "run_times": {"this_property": ["Our DFT code, r²SCAN single point with Bader charges (9 atoms, 576 k-points): 44 s on 4 vCPUs (Intel Xeon)."]}}